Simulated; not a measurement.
{"formula": "NiAlF5", "space_group": "Immm", "property": "electric field gradients and quadrupole couplings", "method": {"name": "r²SCAN+U (U = 2.4 eV on Ni)", "program": "our DFT code", "known_error": "In our tests on 74 crystals, none a known magnet or with a U, 83 quadrupole couplings lay typically 10% from the measured ones, but small ones can be far off, and in four salts with nearly degenerate d orbitals Fe's Mössbauer splittings were mostly 1.6 to 3 times too large."}, "notes": ["The gradients are for atoms at rest. Vzz is the tensor's principal value of largest size. A coupling is the size of eQVzz/h, for the isotope's tabulated quadrupole moment Q (Stone, IAEA, INDC(NDS)-0833, 2021). A site's number counts its element's sites in the structure's order.", "The gradient at Ni is less sure than the known error says. In our repeats of gradients over 0.3 × 10²¹ V/m² that passed our other checks, our DFT code's and VASP's sizes differed by over a quarter at 17 of 48 sites of Ni and 12 of 44 of Ir, against 4% of all others.", "The gradients are those of the magnetic state, whose order, uneven filling of the orbitals or slight distortion can give a site a gradient or an asymmetry that the structure's symmetry forbids. Where it makes a site's atoms differ, the largest is given. An NQR line leaves out the hyperfine field of that order, which would split it.", "The remaining notes are on the crystal's structure and ground state.", "In our tests on five chlorides and bromides, the gap in r²SCAN with a U was up to 1.5 eV too narrow. We have tested no fluoride, whose gap may be several eV too narrow.", "r²SCAN+U can choose the wrong magnetic order, or give one to a crystal that really has none."], "caution": "Some of these results are doubtful; see the notes after them.", "values": {"sites": {"Ni": {"Vzz_1e21_V_per_m2": -8.94, "asymmetry": 0.04, "isotope": "61Ni", "quadrupole_coupling_size_MHz": 35.0, "highest_NQR_line_MHz": 17.5}, "Al": {"Vzz_1e21_V_per_m2": -0.54, "asymmetry": 0.95, "Vzz_axis": "along c (towards a neighbouring F)", "isotope": "27Al", "quadrupole_coupling_size_MHz": 1.91, "highest_NQR_line_MHz": 0.509}, "F1": {"Vzz_1e21_V_per_m2": 11.3, "asymmetry": 0.27}, "F2": {"Vzz_1e21_V_per_m2": -9.23, "asymmetry": 0.12}, "F3": {"Vzz_1e21_V_per_m2": 13.2, "asymmetry": 0.07}}}, "structure": {"cell": {"a": 3.498, "b": 6.135, "c": 7.398}, "sites": [["Ni", "2a", 0, 0, 0], ["Al", "2c", 0.5, 0.5, 0], ["F", "2d", 0.5, 0, 0.5], ["F", "4h", 0, 0.2984, 0.5], ["F", "4i", 0, 0, 0.259]], "relaxed_in": "r²SCAN+U (U = 2.4 eV on Ni)", "starting_structure": "a calculated one from the Materials Project"}, "ground_state": {"method": "r²SCAN+U", "program": "our DFT code", "energy_above_hull_meV_per_atom": 67, "magnetic_order": "antiferromagnetic"}, "notes_on_the_results": {"notes": ["By Löwdin's projections, Al's p orbital along the axis of Vzz holds 0.36 electrons, and the two across it 0.36 each on average. These counts move charge from anions to cations, so they compare only between sites with like neighbours, and to about 0.03 electron. In our tests an imbalance of under 0.2 electron followed the gradient poorly.", "Where the asymmetry is near 1, Vzz's sign and axis say little."]}, "run_times": {"this_property": ["Our DFT code, r²SCAN+U single point with electric field gradients (14 atoms, 288 k-points, spin-polarised): 13 s on 16 vCPUs (AMD EPYC).", "Our DFT code, r²SCAN+U single point (14 atoms, 288 k-points, spin-polarised): 18 s on 16 vCPUs (AMD EPYC).", "Together these used 8.3 vCPU-minutes."]}}